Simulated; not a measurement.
{"formula": "NiRhPtZn", "space_group": "I-4m2", "property": "magnetocrystalline anisotropy and orbital moments", "method": {"name": "r²SCAN with spin–orbit coupling, in the projected form, by second variation, summed by tetrahedra", "program": "dft", "known_error": "On 20 ferromagnetic metals in our tests, given their measured structures and orders, it had the measured easy direction for 16 and the anisotropy constant within a factor of two for 10, but another order can reverse its sign. r²SCAN has no unique form for spins that can tilt. On 60 random magnets with small cells, in the DFT code but with smearing, older PAW data and coarser k-meshes, the spin–orbit part in its multicollinear form, which we trust less, differed from the projected form's by a median of 21%, and had the other sign for 6. In the projected form, second variation came within 10% of self-consistent runs for 56 of the 58 of those that had both."}, "notes": ["With so heavy an element, second variation can be a third off a self-consistent result.", "The anisotropy is for 0 K, and includes the dipolar energy. We haven't tested the orbital moments against measurements.", "The remaining notes are on the crystal's structure and ground state.", "r²SCAN can give a metal moments that are too large, or that the real one lacks, and can choose the wrong order."], "values": {"anisotropy_constant_MJ_per_m3": -2.7, "anisotropy_energy_meV_per_magnetic_atom": -0.45, "easy_plane_at_right_angles_to": "c", "direction_is_clear_of_the_k_point_error": true, "field_that_turns_it_out_of_the_plane_T": 18, "spin_magnetisation_T": 0.38, "orbital_moments_μB": {"spins along c": {"Ni": 0.08, "Rh": 0.022, "Pt": 0.055}, "spins along a": {"Ni": 0.051, "Rh": 0.036, "Pt": 0.071}}}, "structure": {"cell": {"a": 3.946, "c": 6.821}, "sites": [["Ni", "2a", 0, 0, 0], ["Rh", "2c", 0, 0.5, 0.25], ["Pt", "2d", 0, 0.5, 0.75], ["Zn", "2b", 0, 0, 0.5]], "relaxed_in": "r²SCAN", "starting_structure": "a calculated one from the Alexandria database"}, "ground_state": {"method": "r²SCAN", "program": "dft", "energy_above_hull_meV_per_atom": 42, "magnetic_order": "ferromagnetic"}, "notes_on_the_results": {"notes": ["Spin–orbit coupling is added to the collinear state by second variation. In r²SCAN the spin moments within atomic spheres are Ni 1.07, Rh 0.55, Pt 0.22 μB. The magnetic atoms are taken to be those of Ni and Rh.", "The spins lie in the plane at right angles to c. Along c they cost 0.45 meV per magnetic atom more, so K = −2.70 MJ/m³, to within about 0.13 from the k-points and how they are summed.", "In meV per magnetic atom, the energy along a less that along c is made of −0.43 from spin–orbit coupling in second variation with smearing, −0.01 from removing the smearing and +0.00 from the dipolar fields between the atoms (without a sample's shape). Half the change in each element's spin–orbit energy is Ni +0.07, Rh +0.20, Pt −0.64, Zn +0.01. That splits what two elements cause together equally between them, and would add up to the first part if second order were exact.", "Orbital moments are means over a site's atoms, projected on orthogonalised (Löwdin) atomic orbitals, in second variation, and positive where parallel to the atom's spin.", "As a magnet it has no easy axis, and so no magnetic hardness.", "The dipolar part is summed over the spin density of the run without spin–orbit coupling. It leaves out each atom's field on itself, taking an atom to be all the points that lie nearest to it.", "In its projected form, r²SCAN sees the spin density only along the direction that is being tested, so a tilt of the spins away from that direction has no exchange field.", "The finest k-mesh has 23,328 points. The directions' energies are summed on it by tetrahedra, which have no smearing but converge more slowly with the k-mesh. The density, the spin and orbital moments and the elements' shares have a Gaussian smearing of 0.1 eV. The PAW data and the cutoff, of 627 eV, are the defaults of the DFT code."]}, "run_times": {"this_property": ["r²SCAN single point (4 atoms, 864 k-points, spin-polarised): 24 s on 4 vCPUs (Intel Xeon).", "NumPy and SciPy, dipolar sum over the spin density: 2 s on 4 vCPUs (Intel Xeon).", "r²SCAN single point with force-theorem magnetic anisotropy, continued from the converged state, 2 runs (4 atoms, 864 k-points, spin-polarised): 2.8 min (6,912-point k-mesh for the non-self-consistent bands) and 5.3 min (23,328-point k-mesh for the non-self-consistent bands) on 4 vCPUs (Intel Xeon).", "Together these used 34 vCPU-minutes."]}}